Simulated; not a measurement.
{"formula": "SrCo3(CO3)4", "space_group": "R3", "property": "magnetic ordering temperature, exchange couplings and magnons", "method": {"name": "r²SCAN+U (U = 2.3 eV on Co) fit to collinear orders' energies, with a classical Monte Carlo", "program": "The DFT code and UppASD 6.0.2", "known_error": "On oxides and fluorides with a U it was mostly too low, and came within a quarter of the measured ordering temperature for 7 of 9 in our first test but only 1 of 11 in a second, where it gave 0.1 to 2 times the measured one, and it was far too high for a ferromagnetic iodide."}, "notes": ["These values belong to the calculated collinear order, which may well not be the real one, and another order would have others.", "The couplings are from the energies of collinear orders, with the relaxed crystal held. 18 runs were made, in cells of up to 40 atoms. The k-meshes have 24 to 48 points.", "The model leaves out anisotropy, which can hold a collinear order against a small gain.", "The Curie–Weiss temperature is much rougher than an ordering temperature, and can have the wrong sign where couplings compete.", "A coupling's neighbours are the number of such pairs that an atom of its first site has, on average.", "With the same couplings, quantum spins S would have mean-field and Curie–Weiss temperatures (S + 1)/S times as large as these classical ones.", "With a U the couplings and magnons may still be too strong. Classical spins order too low, which can hide that in the temperature.", "The remaining notes are on the crystal's structure and ground state.", "In our tests on oxides, the gap in r²SCAN with a U missed measured ones by 0.5 eV on average, and was about as often too wide as too narrow.", "r²SCAN+U can choose the wrong magnetic order, or give one to a crystal that really has none.", "With a U, an order of the d orbitals can distort a crystal far more than it really does."], "caution": "Some of these results are doubtful; see the notes after them.", "structure": {"cell": {"a": 9.615, "c": 7.966}, "sites": [["Sr", "3a", 0, 0, 0], ["Co", "9b", 0.0016, 0.5451, 0.0021], ["C", "3a", 0, 0, 0.5004], ["C", "9b", 0.0005, 0.4533, 0.502], ["O", "9b", 0.0017, 0.589, 0.5048], ["O", "9b", 0.0098, 0.21, 0.1881], ["O", "9b", 0.1329, 0.4552, 0.4801], ["O", "9b", 0.1359, 0.1321, 0.5001]], "relaxed_in": "r²SCAN+U (U = 2.3 eV on Co)", "starting_structure": "a calculated one from the Alexandria database"}, "values": {"curie_temperature_K": null, "mean_field_temperature_K": null, "curie_weiss_temperature_K": -7.1, "model_keeps_the_order": false, "magnon_bandwidth_meV": null, "mean_spins_with_what_they_induce_μB": {"Co": 3.0}, "chief_couplings": [{"pair": "Co–Co", "distance_Å": 3.35, "neighbours": 2, "spins": "67% opposed", "J_meV": -0.21}, {"pair": "Co–Co", "distance_Å": 4.4, "neighbours": 2, "spins": "67% opposed", "J_meV": -0.2}, {"pair": "Co–Co", "distance_Å": 4.84, "neighbours": 2, "spins": "67% opposed", "J_meV": -0.51}, {"pair": "Co–Co", "distance_Å": 4.89, "neighbours": 2, "spins": "67% opposed", "J_meV": -0.02}, {"pair": "Co–Co", "distance_Å": 6.15, "neighbours": 2, "spins": "parallel", "J_meV": -0.32}, {"pair": "Co–Co", "distance_Å": 6.15, "neighbours": 2, "spins": "parallel", "J_meV": 0.25}, {"pair": "Co–Co", "distance_Å": 6.15, "neighbours": 2, "spins": "parallel", "J_meV": 0.1}]}, "ground_state": {"method": "r²SCAN+U", "program": "dft", "energy_above_hull_meV_per_atom": 34, "magnetic_order": "ferrimagnetic", "kind_of_order_is_decided_in_this_method": false}, "notes_on_the_results": {"notes": ["Some of its fitted couplings may be false, so none of these values can be relied on.", "They are fitted to E = −Σ J e·e over pairs of unit vectors, so a positive J favours parallel spins. There are 11 couplings, out to 7.3 Å, which take in those of longer bonds. Of the couplings, 4 are too small to tell from none, and taken as none. The fit misses the energies by 0.01 meV per spin, where those energies span 1.3 meV per spin.", "All of one atom's couplings add up to: Co +0.70 meV. In such a sum each counts as positive where it favours this order. In the model, parallel spins lie 1.3 meV per spin above this order, with the structure held.", "Cooled in UppASD, the model ends in a spiral or canted state, 0.54 meV per spin below this order. That gain is 60.6% of the cooled state's energy. In that state the Co–Co pairs at 4.84 Å that are parallel in this order have a mean cosine of −0.40, and the Co–Co pairs at 6.15 Å that are parallel in this order have a mean cosine of +0.33.", "In a classical Monte Carlo (UppASD) the cooled state orders at 3.8 K, against 6.9 K in mean field. Since that state isn't the collinear order that was calculated, neither of its temperatures is given as a value. In a ferrimagnet the Curie–Weiss temperature describes only the susceptibility far above the transition, and says little about the transition itself.", "The fit has strong couplings of opposite signs at about 6.2 Å. They may stand in for a longer bond that it lacks, in which case its ordering temperature and magnons may be far off.", "The remaining notes are on the crystal's structure and ground state.", "The crystal's structure is within 0.1 Å of space group R32.", "The crystal's relaxation began in space group R32 with 20 atoms in the primitive cell, and didn't keep that symmetry.", "The magnetic order is undecided, since the lowest states are too close to rank with confidence.", "The gap depends on the order: in r²SCAN+U and on the same k-points, another state, with opposed spins and no net moment, has a gap that is 0.12 eV wider."]}, "run_times": {"this_property": ["r²SCAN+U single point, 18 runs (spin-polarised): from 15 s (20 atoms, 48 k-points) to 43 s (40 atoms, 24 k-points) on 16 vCPUs (AMD EPYC), summing to 9.6 min.", "UppASD, classical Heisenberg Monte Carlo temperature scan with the model's ground state (3 spins and 21 couplings per cell, supercells of some thousands of spins): 42 s on 16 vCPUs (AMD EPYC).", "Together these used 2.7 vCPU-hours."]}}